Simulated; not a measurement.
{"material": "amorphous SiO₂/largely crystalline HfO₂ with an oxide layer of 50% In and 50% Zr", "family": "dipole layers between amorphous silica and largely crystalline hafnia", "design": {"dopant": "Zr", "codopant": "In", "share": 50}, "added_cations_1e14_per_cm2": {"In": 3.63, "Zr": 3.63}, "method": "Learned potentials made this structure. NEP89 quenched the two films, and PET-MAD relaxed them, and then, with every mass set to 25 u, melted the middle of the stack at 5000 K, held it at 3200 K for 4.5 ps, cooled it to 1400 K in 9 ps and then to 100 K, and relaxed it. r²SCAN at 500 eV (PAW, Γ point, dipole correction) then relaxed it for up to 12 steps, towards 0.12 eV/Å. Atoms tagged 0 stayed where the potentials put them, and those tagged 2 moved as one body. The undoped stacks' and crystalline oxides' values were calculated beforehand in the DFT code, with the same PAW files. A threshold shift is the vacuum step of a blank, which is the same stack with a layer of HfO₂, less this stack's.", "check_against_measurements": "This method missed its check: for six elements, differences between mean shifts were 0.32 V off, where 0.25 was allowed and predicting no change gives 0.44. That supports a large change's direction, and not its size. The other quantities are unchecked. No measured shift was compared for In. No measured shift was compared for Zr.", "limits": "There is no silicon channel, gate metal or fixed charge, and the layer was put at the interface by hand. The potentials have no explicit long-range electrostatics. PET-MAD's energies favour large dipoles more than r²SCAN's do, so it probably exaggerates differences between layers. The slab's free faces can set its gap. The melt's height is fixed by an assumed volume for each oxide, which the added thickness mostly repeats.", "note": "This is one small glass. Its step scatters from glass to glass by 0.6 to 1.2 V, depending on the layer, so only the mean of many is a prediction. A state's shares are as the DFT code divides it among the atoms, and another division would give other shares.", "zero_of_the_shifts": "The blank only adds HfO₂ to HfO₂, which should shift nothing, yet its vacuum step lies 0.26 ± 0.05 V from that of the stack with no layer, for an unknown cause. So the zero of these shifts is unsure by about that much, and those from the blank were mostly more negative than the measured ones. This layer's mean shift is negative from the blank and positive from the stack with no layer, so the calculation doesn't show which way it moves a threshold.", "threshold_shift_of_all_cells_V": {"mean": -0.121, "standard_error": 0.066, "cells": 128, "mean_from_the_stack_with_no_layer": 0.144}, "r2SCAN": {"vacuum_step_hafnia_less_silica_eV": -1.316, "slab_gap_eV": 3.302, "highest_filled_state_shares": {"Si": 0.0, "O": 0.96, "Hf": 0.04, "Zr": 0.0, "In": 0.0}, "lowest_empty_state_shares": {"Si": 0.04, "O": 0.55, "Hf": 0.02, "Zr": 0.05, "In": 0.34}, "threshold_shift_V": -0.826, "largest_force_left_eV_per_angstrom": 0.117, "dopants": {"In": {"effective_coordination_number": 4.21, "oxygen_bond_angstrom": 2.094, "share_of_its_oxygens_on_Si": 0.71, "share_of_its_oxygens_on_Hf": 0.41}, "Zr": {"effective_coordination_number": 5.58, "oxygen_bond_angstrom": 2.097, "share_of_its_oxygens_on_Si": 0.24, "share_of_its_oxygens_on_Hf": 0.76}}, "Si_O_Si_bridges": 40, "oxygens_on_one_Si": 16, "O_O_bonds": 0}, "structure_from_the_learned_potentials": {"cell_angstrom": [10.5, 10.5, 29.0], "elements": "Si Si O O O Si O Si Si O O Si O O Si O O O O O O Si O O Si Si Si Si O O O Si O O O O Si O Si O O O O O Si O O O Si O O Si O Si O O Si O O O Si O Si O O O O O Si O Si O Hf O Hf O O O O O O O O O Hf Hf Hf Hf O O O O O O O Hf Hf Hf O O O O O Hf Hf O O O O Hf O Hf O O O Hf O Hf Hf O Hf O O Hf O O O O Hf Hf Hf O Hf O O O O O Hf O Hf O O O O O O O O O Zr O In Zr O Zr In O O Zr O In O In O O", "tags": "1101001110111000010010110100001001100010000000110111110001011111001110111111111111212121212221121122212222212222121221221212122121211121211112221111111111111111111111", "positions_angstrom": [[9.004, 1.107, 11.607], [5.741, 7.551, 9.459], [6.332, 1.3, 5.135], [5.999, 3.212, 20.139], [5.314, 8.679, 8.342], [4.929, 1.329, 5.989], [1.05, 3.922, 14.4], [7.626, 3.768, 10.477], [2.2, 9.333, 13.402], [9.841, 3.925, 6.862], [8.773, 6.631, 13.166], [6.358, 0.922, 15.345], [10.368, 1.139, 10.743], [1.359, 10.039, 5.382], [8.41, 9.022, 7.329], [3.289, 8.158, 5.562], [5.456, 6.79, 6.358], [8.037, 2.273, 11.01], [3.045, 9.826, 7.575], [9.927, 9.384, 6.9], [4.505, 6.624, 9.957], [8.284, 3.799, 7.324], [4.04, 1.193, 12.301], [3.816, 5.888, 17.933], [10.483, 0.13, 6.027], [9.227, 6.274, 11.69], [7.74, 1.018, 5.909], [6.879, 6.454, 7.053], [4.402, 2.863, 6.069], [0.426, 1.409, 6.897], [2.366, 1.514, 10.234], [3.821, 6.833, 6.341], [3.861, 0.31, 5.298], [8.102, 8.744, 17.825], [7.902, 4.332, 14.587], [8.003, 7.577, 6.724], [0.567, 2.962, 7.288], [3.082, 6.84, 7.819], [0.941, 2.25, 10.294], [7.867, 2.301, 6.896], [8.279, 9.181, 8.921], [9.19, 0.723, 5.156], [6.716, 6.516, 8.672], [3.444, 5.372, 5.715], [4.472, 10.071, 8.348], [1.948, 3.514, 6.714], [9.293, 1.459, 13.155], [4.237, 10.362, 9.936], [2.856, 9.693, 5.944], [0.317, 5.979, 11.619], [6.055, 3.816, 10.955], [3.461, 5.808, 9.009], [6.53, 8.287, 10.664], [7.992, 8.941, 16.192], [8.104, 3.951, 8.916], [0.556, 2.949, 8.906], [3.469, 4.04, 6.664], [1.012, 3.462, 11.37], [7.447, 10.14, 6.691], [4.94, 1.286, 15.99], [2.505, 4.489, 13.978], [2.302, 9.865, 11.856], [1.524, 4.996, 11.318], [8.422, 4.957, 11.218], [3.98, 4.497, 8.169], [5.157, 0.792, 7.522], [2.221, 5.366, 9.921], [8.334, 10.129, 11.402], [3.251, 0.459, 11.091], [7.414, 4.981, 6.628], [8.071, 8.821, 10.475], [9.05, 7.583, 10.755], [7.565, 4.742, 19.845], [9.475, 5.615, 19.887], [9.53, 6.902, 18.354], [2.556, 3.257, 16.522], [9.553, 9.272, 15.691], [7.746, 7.501, 15.535], [6.59, 1.639, 13.884], [4.235, 3.452, 18.323], [4.552, 1.019, 18.807], [3.958, 8.624, 18.322], [2.416, 9.547, 23.856], [5.932, 9.11, 20.247], [2.414, 2.863, 22.331], [7.767, 9.652, 19.71], [5.914, 8.112, 22.336], [7.294, 5.58, 16.022], [4.164, 6.709, 21.85], [6.069, 3.964, 16.685], [9.416, 9.543, 23.861], [7.664, 9.231, 22.044], [2.414, 1.487, 23.803], [0.811, 5.72, 18.107], [7.494, 1.702, 16.214], [4.166, 0.198, 23.428], [2.463, 7.314, 18.504], [2.694, 2.023, 18.448], [2.415, 6.737, 23.806], [0.665, 9.23, 22.041], [0.667, 6.71, 21.85], [9.343, 8.285, 20.095], [0.664, 3.98, 22.038], [5.914, 2.864, 22.331], [7.666, 0.196, 23.429], [2.412, 4.296, 23.857], [7.663, 6.711, 21.85], [2.218, 8.086, 16.446], [4.163, 1.46, 21.847], [7.665, 5.447, 23.43], [0.667, 1.459, 21.845], [9.415, 2.863, 22.33], [9.569, 3.102, 20.273], [5.916, 4.292, 23.86], [0.609, 8.399, 18.224], [4.164, 5.447, 23.432], [7.666, 1.459, 21.846], [4.199, 4.598, 16.523], [0.665, 5.446, 23.428], [9.415, 6.734, 23.804], [0.548, 9.793, 19.786], [4.165, 3.981, 22.043], [2.465, 3.203, 20.221], [9.415, 8.113, 22.335], [5.354, 6.164, 15.61], [4.168, 9.233, 22.039], [9.415, 1.483, 23.799], [0.723, 3.104, 18.348], [2.416, 8.113, 22.334], [4.054, 9.834, 19.805], [0.666, 0.198, 23.427], [2.426, 5.758, 20.028], [4.206, 4.795, 19.918], [2.19, 0.451, 19.661], [5.914, 9.541, 23.865], [7.43, 0.834, 18.667], [9.415, 4.294, 23.858], [2.316, 8.484, 20.245], [9.333, 1.896, 18.662], [0.025, 0.327, 17.948], [0.763, 4.506, 19.879], [5.916, 1.481, 23.798], [7.665, 3.981, 22.041], [5.912, 6.732, 23.806], [9.793, 5.964, 16.162], [1.777, 0.076, 14.457], [2.799, 5.586, 15.169], [2.63, 5.14, 12.512], [1.091, 8.217, 13.726], [7.785, 5.939, 17.993], [0.632, 4.257, 16.445], [5.89, 5.762, 19.924], [5.38, 2.674, 12.478], [6.101, 2.339, 18.139], [7.904, 3.356, 18.388], [8.605, 2.55, 14.688], [3.074, 1.577, 15.091], [3.77, 3.378, 14.093], [9.835, 2.788, 16.279], [1.022, 9.77, 16.461], [2.359, 0.686, 16.9], [3.832, 7.508, 15.268], [6.803, 9.863, 15.553], [9.934, 7.376, 14.576], [9.394, 0.371, 20.154], [3.7, 8.853, 13.816]]}, "structure_after_r2SCAN": {"cell_angstrom": [10.5, 10.5, 29.0], "elements": "Si Si O O O Si O Si Si O O Si O O Si O O O O O O Si O O Si Si Si Si O O O Si O O O O Si O Si O O O O O Si O O O Si O O Si O Si O O Si O O O Si O Si O O O O O Si O Si O Hf O Hf O O O O O O O O O Hf Hf Hf Hf O O O O O O O Hf Hf Hf O O O O O Hf Hf O O O O Hf O Hf O O O Hf O Hf Hf O Hf O O Hf O O O O Hf Hf Hf O Hf O O O O O Hf O Hf O O O O O O O O O Zr O In Zr O Zr In O O Zr O In O In O O", "tags": "1101001110111000010010110100001001100010000000110111110001011111001110111111111111212121212221121122212222212222121221221212122121211121211112221111111111111111111111", "positions_angstrom": [[9.143, 1.042, 11.563], [5.746, 7.55, 9.462], [6.332, 1.3, 5.135], [6.482, 3.287, 19.995], [5.314, 8.679, 8.342], [4.929, 1.329, 5.989], [1.477, 3.876, 14.31], [7.762, 3.742, 10.486], [2.467, 9.344, 13.288], [9.841, 3.925, 6.862], [8.856, 6.731, 13.126], [6.672, 0.95, 15.227], [10.486, 1.084, 10.664], [1.359, 10.039, 5.382], [8.41, 9.022, 7.329], [3.289, 8.158, 5.562], [5.456, 6.79, 6.358], [8.168, 2.231, 11.0], [3.045, 9.826, 7.575], [9.927, 9.384, 6.9], [4.503, 6.622, 9.959], [8.284, 3.799, 7.324], [4.164, 1.255, 12.288], [4.274, 5.95, 17.752], [10.483, 0.13, 6.027], [9.327, 6.264, 11.679], [7.74, 1.018, 5.909], [6.879, 6.454, 7.053], [4.402, 2.863, 6.069], [0.426, 1.409, 6.897], [2.482, 1.627, 10.232], [3.821, 6.833, 6.341], [3.861, 0.31, 5.298], [8.55, 8.843, 17.749], [8.331, 4.319, 14.481], [8.003, 7.577, 6.724], [0.567, 2.962, 7.288], [3.082, 6.84, 7.819], [1.008, 2.264, 10.277], [7.867, 2.301, 6.896], [8.279, 9.181, 8.921], [9.19, 0.723, 5.156], [6.716, 6.516, 8.672], [3.444, 5.372, 5.715], [4.472, 10.071, 8.348], [1.948, 3.514, 6.714], [9.554, 1.382, 13.086], [4.324, 10.425, 9.92], [2.856, 9.693, 5.944], [0.435, 6.012, 11.73], [6.21, 3.839, 10.962], [3.459, 5.811, 9.003], [6.568, 8.26, 10.668], [8.39, 9.033, 16.127], [8.104, 3.951, 8.916], [0.556, 2.949, 8.906], [3.469, 4.04, 6.664], [1.022, 3.48, 11.355], [7.447, 10.14, 6.691], [5.238, 1.34, 15.798], [2.879, 4.534, 13.843], [2.422, 9.918, 11.764], [1.588, 4.996, 11.3], [8.624, 4.887, 11.229], [3.98, 4.497, 8.169], [5.157, 0.792, 7.522], [2.173, 5.381, 9.855], [8.441, 10.074, 11.39], [3.361, 0.547, 11.064], [7.414, 4.981, 6.628], [8.117, 8.774, 10.465], [9.096, 7.511, 10.67], [8.064, 4.813, 19.688], [9.96, 5.721, 19.764], [9.988, 6.995, 18.236], [2.983, 3.34, 16.391], [9.93, 9.361, 15.577], [8.149, 7.575, 15.514], [6.916, 1.618, 13.753], [4.701, 3.515, 18.164], [5.031, 1.074, 18.633], [4.466, 8.685, 18.163], [2.909, 9.635, 23.702], [6.418, 9.192, 20.109], [2.907, 2.951, 22.177], [8.256, 9.767, 19.616], [6.406, 8.2, 22.182], [7.728, 5.624, 15.882], [4.657, 6.797, 21.696], [6.518, 4.06, 16.572], [9.908, 9.632, 23.707], [8.156, 9.319, 21.89], [2.906, 1.575, 23.649], [1.253, 5.794, 17.946], [7.777, 1.768, 16.112], [4.659, 0.286, 23.274], [2.955, 7.396, 18.327], [3.174, 2.083, 18.294], [2.907, 6.826, 23.652], [1.157, 9.319, 21.887], [1.16, 6.798, 21.696], [9.836, 8.381, 19.958], [1.157, 4.069, 21.884], [6.407, 2.952, 22.177], [8.158, 0.285, 23.275], [2.905, 4.384, 23.703], [8.155, 6.799, 21.696], [2.705, 8.166, 16.299], [4.656, 1.548, 21.693], [8.158, 5.535, 23.276], [1.16, 1.547, 21.691], [9.907, 2.951, 22.176], [10.027, 3.215, 20.128], [6.408, 4.38, 23.706], [1.088, 8.464, 18.083], [4.657, 5.535, 23.278], [8.158, 1.547, 21.692], [4.637, 4.655, 16.351], [1.158, 5.535, 23.275], [9.908, 6.822, 23.65], [1.034, 9.868, 19.65], [4.658, 4.069, 21.889], [2.949, 3.279, 20.062], [9.907, 8.201, 22.181], [5.783, 6.197, 15.403], [4.66, 9.322, 21.886], [9.907, 1.571, 23.645], [1.177, 3.178, 18.215], [2.908, 8.202, 22.18], [4.544, 9.891, 19.643], [1.158, 0.286, 23.273], [2.91, 5.836, 19.867], [4.686, 4.857, 19.76], [2.676, 0.519, 19.503], [6.407, 9.629, 23.711], [7.913, 0.931, 18.573], [9.908, 4.382, 23.704], [2.81, 8.556, 20.085], [9.809, 1.969, 18.541], [0.453, 0.368, 17.826], [1.249, 4.6, 19.729], [6.408, 1.569, 23.644], [8.158, 4.069, 21.887], [6.404, 6.82, 23.652], [10.217, 5.968, 15.964], [2.094, 0.081, 14.356], [3.212, 5.654, 14.987], [2.835, 5.111, 12.348], [1.395, 8.21, 13.649], [8.276, 6.003, 17.851], [1.027, 4.279, 16.324], [6.373, 5.818, 19.759], [5.624, 2.65, 12.46], [6.573, 2.424, 18.016], [8.388, 3.433, 18.229], [8.974, 2.532, 14.616], [3.375, 1.642, 14.913], [4.173, 3.466, 13.965], [10.237, 2.777, 16.181], [1.422, 9.805, 16.33], [2.722, 0.775, 16.745], [4.267, 7.56, 15.063], [7.163, 9.914, 15.5], [10.205, 7.421, 14.424], [9.903, 0.471, 20.053], [3.993, 8.872, 13.587]]}, "run_times": ["melt and quench of 2 cells with the learned potential PET-MAD, 64 runs (166 atoms): 2,356 to 4,833 s each on 4 vCPUs (AMD EPYC, Intel Xeon).", "r²SCAN relaxation, 128 runs (166 atoms): 92 to 1,070 s each on 16 vCPUs (AMD EPYC, Intel Xeon).", "HSE06 single point, 4 runs (166 atoms): 469 to 972 s each on 16 vCPUs (AMD EPYC, Intel Xeon)."]}